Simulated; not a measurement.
{"formula": "Sc2Mg2Ag", "space_group": "I4/mmm", "property": "electric field gradients and quadrupole couplings", "method": {"name": "r²SCAN", "program": "dft", "known_error": "In our tests on 74 crystals, 83 quadrupole couplings of various elements lay typically 10% from the measured ones, and within 25% four times in five, though small ones can be far off."}, "notes": ["The gradients are for atoms at rest. Vzz is the tensor's principal value of largest size. A coupling is the size of eQVzz/h, for the isotope's tabulated quadrupole moment Q (Stone, IAEA, INDC(NDS)-0833, 2021)."], "caution": "Some of these results are doubtful; see the notes after them.", "structure": {"cell": {"a": 3.417, "c": 18.806}, "sites": [["Sc", "4e", 0, 0, 0.4113], ["Mg", "4e", 0, 0, 0.2007], ["Ag", "2a", 0, 0, 0]], "relaxed_in": "r²SCAN", "starting_structure": "a calculated one from the Alexandria database"}, "values": {"sites": {"Sc": {"Vzz_1e21_V_per_m2": 0.06, "asymmetry": 0.0, "Vzz_axis": "along c", "isotope": "45Sc", "quadrupole_coupling_size_MHz": 0.343, "highest_NQR_line_MHz": 0.074}, "Mg": {"Vzz_1e21_V_per_m2": -0.11, "asymmetry": 0.0, "isotope": "25Mg", "quadrupole_coupling_size_MHz": 0.532, "highest_NQR_line_MHz": 0.16}, "Ag": {"Vzz_1e21_V_per_m2": 1.42, "asymmetry": 0.0}}}, "ground_state": {"method": "r²SCAN", "program": "dft", "energy_above_hull_meV_per_atom": 17, "magnetic_order": "none"}, "notes_on_the_results": {"notes": ["At Mg and Ag, a coarser mesh of k-points may change the gradient by up to a quarter, or by 0.04 × 10²¹ V/m² where it is small."]}, "run_times": {"this_property": ["r²SCAN single point with electric field gradients, 2 runs (5 atoms): 16 s (2,048 k-points) and 29 s (3,456 k-points) on 4 vCPUs (AMD EPYC)."]}}